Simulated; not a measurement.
{"formula": "Cu2Al2TeSe3", "space_group": "C2", "property": "point defect", "of": {"defect": "Cu vacancy"}, "method": {"name": "DD-RSH-CAM supercell at one k-point, with the atoms held where r²SCAN left them after a search in PBEsol, and corrected for its size", "program": "VASP 6.6.1, with our DFT code for the band gap and the permittivities, and pydefect 0.10.1 for the correction", "known_error": "This sort of defect wasn't checked systematically, but donors' levels deeper than 0.1 eV were 0.4 eV from measured ones on average, and anion vacancies' 0.2 eV."}, "notes": ["Charges from +1 to −1 were calculated, in a supercell of 48 atoms whose images lie 10.7 Å apart. There, at one mean-value k-point, away from Γ, VASP relaxed six defect structures with PBEsol, and then, with r²SCAN, the best at each charge that the defect held. A relaxation stops, often at its first step in the second functional, once it is predicted to gain under 4 meV more in the first or 8 meV in the second, and that gain is counted. One that runs out of steps may have up to 50 meV left. The size correction (after Kumagai and Oba) uses a static permittivity of 9.1 to 9.6 by axis.", "A shallow level's depth isn't the hybrid's own, since the model takes its mass and permittivity from the study in r²SCAN.", "The remaining notes are on the crystal's structure and ground state.", "r²SCAN puts Cu's and Ag's filled d levels too high, so such a compound's gap is typically 0.6 to 1.1 eV too narrow, and can close."], "caution": "Some of these results are doubtful; see the notes after them.", "structure": {"cell": {"a": 12.59, "b": 5.707, "c": 5.71, "beta": 116.33}, "sites": [["Cu", "4c", 0.1308, 0, 0.8678], ["Al", "4c", 0.1294, 0.5241, 0.3908], ["Te", "2a", 0, 0.2559, 0], ["Se", "2b", 0, 0.7636, 0.5], ["Se", "4c", 0.25, 0.2647, 0.746]], "relaxed_in": "r²SCAN", "starting_structure": "a calculated one from the Open Quantum Materials Database"}, "values": {"host_band_gap_eV": 2.7, "stable_charges": [0, -1], "transition_levels": [{"charges": "0/-1", "above_valence_band_eV": 0.08, "below_conduction_band_eV": 2.62, "kind": "shallow acceptor"}]}, "ground_state": {"method": "r²SCAN", "program": "our DFT code", "energy_above_hull_meV_per_atom": 16, "magnetic_order": "none"}, "notes_on_the_results": {"notes": ["VASP then ran DD-RSH-CAM on two of the defect's structures and on the perfect cell, with the atoms held. Those are the states that were stable in r²SCAN or might become so, and the hybrid hasn't tested any other charge. The valence-band top is the perfect cell's highest level, moved by r²SCAN's step from its k-point to the true top, and the gap of 2.7 eV is DD-RSH-CAM's by our DFT code. These values leave out spin–orbit coupling, which narrows the ground state's gap by 0.04 eV. DD-RSH-CAM's share of exact exchange falls from 100% at short range to 14% at long range, which is the inverse of the crystal's electronic permittivity, and is half way between at 0.4 Å. In our tests DD-RSH-CAM gives Cu₂O its measured gap, but makes those of CuCl, CuBr and CuI 0.5 to 0.8 eV too wide.", "As the Fermi level rises through the gap, the defect's charge goes from 0 to −1. (0/−1) is shallow: no deeper state of its hole was found, and a hydrogen-like model with a calculated band mass of 0.53 free-electron masses binds it by roughly 0.083 eV. No positive state was found to be stable in the gap.", "Counting from the valence-band top, the study from r²SCAN's energies, in HSE06's gap of 2.1 eV, has (0/−1) shallow, about 0.083 eV from the valence-band top by a hydrogen-like model.", "At a charge of −1, its 3 nearest Se (at first 2.44 Å away) move about 0.05 Å inwards, and its nearest Te (at first 2.55 Å away) moves about 0.2 Å inwards.", "In DD-RSH-CAM some of the charge is in a band at a charge of 0, so that state is left out.", "These further numbers aren't settled. A state at a charge of 0 isn't counted, since some of the charge is in a band. If it is counted, then by DD-RSH-CAM's own states, at 0 and −1, (0/−1) lies 0.21 eV above the valence-band top. The energy of so spread a hole depends on the cell. At its one k-point, the perfect crystal's highest filled level lies 0.17 eV below the valence-band top, and the hole gains up to 0.24 eV by exchange with itself."]}, "run_times": {"this_property": ["Our DFT code, r²SCAN DFPT permittivity and Born charges with their ground state (8 atoms, 128 k-points, further k-points of its own for the field's response): 5.9 min on 4 vCPUs (Intel Xeon Platinum 8259CL).", "Our DFT code, RPA@r²SCAN dielectric matrix at one q-point with its ground state (8 atoms, 4 k-points, 767 empty bands, 150 eV screening cutoff): 15 s on 16 vCPUs (AMD EPYC).", "Our DFT code, DD-RSH-CAM single point (8 atoms, 75 k-points): 78 s on 16 vCPUs (AMD EPYC).", "Our DFT code, DD-RSH-CAM's screened stand-in single point with band energies (8 atoms, 75 k-points, bands at 2 k-points): 2.5 min on 16 vCPUs (AMD EPYC).", "Our DFT code, r²SCAN single point (8 atoms, 48 k-points): 7 s on 4 vCPUs (Intel Xeon 6975P-C).", "Our DFT code, HSE06 single point with band energies (8 atoms, 75 k-points, bands at 2 k-points): 97 s on 16 vCPUs (AMD EPYC).", "Our DFT code, r²SCAN single point with band energies (8 atoms, 5×5×5 k-mesh, bands at 4 k-points): 20 s on 4 vCPUs (AMD EPYC).", "Our DFT code, r²SCAN DFPT Γ-point phonons, permittivity and Born charges with their ground state (8 atoms, 128 k-points, further k-points of its own for the field's response): 79 s on 16 vCPUs (AMD EPYC).", "pydefect, finite-size charge corrections, 6 runs: 2 to 3 s each on 4 vCPUs (AMD EPYC), summing to 13 s.", "Its runs, timed or not, include those on the perfect crystal, and the semilocal search for the defect's structures."]}}